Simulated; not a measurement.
{"formula": "La3AuS6", "space_group": "P-1", "property": "Bader charges", "method": {"name": "r²SCAN+rVV10, with Bader's analysis of the density", "program": "our DFT code", "known_error": "In our tests on over 100 crystals, our DFT code's and VASP's mean charges of an element differed by 0.01 e in the median, and by about 0.3 e at most, in perchlorates, where our DFT code's match a calculation with all the electrons."}, "notes": ["Sites are numbered by element in the order of the structure's list, and are given only where an element's atoms differ by 0.05 e or more.", "A Bader charge is not an oxidation state: in a salt it's usually smaller, and in an alloy it also counts how the atoms share the space.", "Our own script averages the atoms' charges, and gives any maximum of the density on a bond between two like atoms of a non-metal or metalloid to those atoms.", "The values leave out spin–orbit coupling.", "The remaining notes are on the crystal's structure and ground state.", "The gap in r²SCAN+rVV10 is typically 20 to 30% too narrow, by our tests."], "values": {"mean_charges_e": {"La": 1.94, "Au": 0.42, "S": -1.04}, "charges_of_unlike_sites_e": {"S1": -0.97, "S2": -0.91, "S3": -1.24}, "mean_basin_volumes_Å3": {"La": 21.1, "Au": 22.6, "S": 28.3}}, "structure": {"cell": {"a": 4.56, "b": 6.852, "c": 8.457, "alpha": 92.13, "beta": 103.13, "gamma": 95.32}, "sites": [["La", "1a", 0, 0, 0], ["La", "2i", 0.3675, 0.4611, 0.7233], ["Au", "1b", 0, 0, 0.5], ["S", "2i", 0.1406, 0.2913, 0.3771], ["S", "2i", 0.1724, 0.8114, 0.307], ["S", "2i", 0.4633, 0.7421, 0.9856]], "relaxed_in": "r²SCAN+rVV10", "starting_structure": "a calculated one from the Open Quantum Materials Database"}, "ground_state": {"method": "r²SCAN+rVV10", "program": "our DFT code", "energy_above_hull_meV_per_atom": 112, "magnetic_order": "none"}, "run_times": {"this_property": ["Our DFT code, r²SCAN+rVV10 single point with Bader charges (10 atoms, 162 k-points): 12 s on 16 vCPUs (AMD EPYC)."]}}